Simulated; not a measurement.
{"formula": "YbFeO3", "space_group": "Pnma", "property": "relaxed structure and formation energy", "method": {"name": "r²SCAN+U (U = 2.5 eV on Fe)", "program": "our DFT code", "known_error": "On oxides and halides with a U in our tests, it missed measured formation enthalpies by 0.03 eV per atom and volumes by 1% on average."}, "notes": ["A learned potential took the relaxation's first steps, and DFT finished it. No distortion of lower symmetry was looked for, except any that an order of spins or orbitals brings, so the crystal may be unstable against one.", "The values with spin–orbit coupling rest on a further run, with no atom moved and the spins started along c. All the others leave it out. In our tests on six compounds, our DFT code and VASP differed by 0.01 eV per atom on average in the coupling's effect on the formation energy.", "The hull is built from a list of measured and predicted phases of these elements, in the same method. Most of those were relaxed by a learned potential and then loosely by DFT, which in a few left the potential's cell as it was.", "The energies of the metals with a U, and of O₂, F₂ and Cl₂, each have a shift that is fitted to measured formation enthalpies.", "A label such as O1 counts that element's sites, in the structure's order.", "The formation energy is relative to fcc Yb, Fe's fitted energy and O₂'s fitted energy.", "A real form can lie above another if it is made at high pressure or temperature. DFT can also misrank two forms, as r²SCAN puts rutile above anatase, and hcp Co above bcc.", "r²SCAN binds trivalent Yb too weakly, by about 0.6 eV for each Yb atom beyond its usual error, and divalent YbCl₂ by 0.4, in our tests against measurement. It also puts Yb's filled 4f levels too high, which narrows the gap of a compound of divalent Yb or closes it.", "Beside the open 4f shell of trivalent Ce, Eu or Yb, the gap in r²SCAN+U usually opens at the 4f levels, and was 4 to 8 times too narrow in our tests on five oxides.", "r²SCAN+U can choose the wrong magnetic order, or give one to a crystal that really has none."], "caution": "Some of these results are doubtful; see the notes after them.", "structure": {"cell": {"a": 5.561, "b": 7.58, "c": 5.237}, "sites": [["Yb", "4c", 0.0703, 0.25, 0.4783], ["Fe", "4a", 0, 0, 0], ["O", "4c", 0.4537, 0.25, 0.6215], ["O", "8d", 0.1947, 0.5624, 0.691]], "relaxed_in": "r²SCAN+U (U = 2.5 eV on Fe)", "before_relaxation": {"source": "a measured one from the Crystallography Open Database", "space_group": "Pnma", "cell": {"a": 5.557, "b": 7.57, "c": 5.233}, "sites": [["Yb", "4c", 0.0708, 0.25, 0.4806], ["Fe", "4a", 0, 0, 0], ["O", "4c", 0.4537, 0.25, 0.6169], ["O", "8d", 0.1923, 0.5599, 0.6886]]}}, "values": {"formation_energy_eV_per_atom": -2.633, "energy_above_hull_meV_per_atom": 16, "band_gap_eV": 0.57, "gap_is_direct": false, "least_direct_gap_eV": 0.59, "density_g_per_cm3": 8.33, "volume_Å3_per_atom": 11.04, "magnetic_order": "antiferromagnetic", "kind_of_order_is_decided_in_this_method": false, "net_moment_μB_per_formula_unit": 0.0, "formation_energy_with_spin_orbit_eV_per_atom": -2.657, "band_gap_with_spin_orbit_eV": 0.58, "dimensions_of_bonding": 3, "is_polar": false, "nearest_neighbours_Å": {"Fe–O": 2.0, "Yb–O": 2.19}, "neighbours": {"Yb": "8 O at 2.19 to 2.71 Å [1 more O at 3.21 Å]", "Fe": "6 O (2 at 2.00, 2 at 2.02 and 2 at 2.03 Å) [FeO₆ octahedron]", "O1": "2 Fe at 2.02 Å and 2 Yb at 2.19 and 2.26 Å", "O2": "2 Fe at 2.00 and 2.03 Å (143° apart) and 3 Yb (1 at 2.23, 1 at 2.45 and 1 at 2.71 Å)"}, "shortest_distances_of_other_pairs_Å": {"Yb–Fe": 3.05, "Yb–Yb": 3.67, "Fe–Fe": 3.79}, "lowest_mixture_of_other_formulas": [{"formula": "Yb3Fe5O12", "space_group": "Ia-3d", "share_of_atoms": 0.8, "formation_energy_eV_per_atom": -2.413, "structure_is_from": "the Materials Project"}, {"formula": "Yb2O3", "space_group": "Ia-3", "share_of_atoms": 0.2, "formation_energy_eV_per_atom": -3.558, "structure_is_from": "the Materials Project"}], "energy_above_that_mixture_meV_per_atom": 9}, "measured": ["Measured at an unlisted temperature: a = 5.557 Å, b = 7.570 Å and c = 5.233 Å (Marezio et al., Acta Crystallographica B 26, 2008, 1970; COD 2107089). The relaxed volume is 0.3% larger. In the measured cell, the relaxed fractional coordinates put every atom within 0.03 Å of its measured place.", "The measured magnetic order of its Fe atoms is antiferromagnetic, in a G-type pattern, slightly canted (quoted by Bazaliy et al., arXiv:cond-mat/0503060, 2005).", "The measured Néel temperature of its Fe atoms is about 630 K (quoted by Bazaliy et al., arXiv:cond-mat/0503060, 2005).", "A real order can be non-collinear, or repeat over a longer distance than any of the few arrangements that are calculated.", "Measured: density 8.35 g/cm³ (orthorhombic).", "Measured: optical gap 2.1 eV (orthorhombic).", "Measured: saturation moment per atom 0.009 μB (orthoferrite, in a saturating field, weak ferromagnetic moment of canted antiferromagnet).", "Measured: volume 11.01 Å³/atom (diffraction)."], "notes_on_the_results": {"notes": ["Through its 8 O, Yb shares faces with 2 Fe, edges with 4 Yb and 4 Fe, and corners with 6 Yb and 2 Fe. Through its 6 O, Fe shares faces with 2 Yb, edges with 4 Yb, and corners with 2 Yb and 6 Fe (Fe–O–Fe 140 to 143°).", "The crystal lies 16 meV per atom above another structure of this formula, one built by analogy in space group P6_3cm. That structure has a formation energy of −2.649 eV per atom and 12.1 Å³ per atom, and is listed with 30 atoms in its primitive cell. On its own mesh of k-points, that structure's gap is 0.8 eV in r²SCAN+U (a full calculation may find another magnetic order, and a gap that differs by about 1 eV).", "The relaxed crystal is itself among the listed phases, one from the Materials Project, and the Materials Project or the COD lists a sample in its space group.", "The magnetic order is undecided, since the lowest states are too close to rank with confidence.", "The gap depends on the order: in r²SCAN+U and on the same k-points, another state, with a net moment of 1.0 μB per formula unit, has a gap that is 0.07 eV narrower.", "In its magnetic order, a distortion shifts atoms by up to 0.03 Å, which is averaged out in the structure that is given. Before that averaging, Yb has 8 O at 2.19 to 2.75 Å.", "Occupations of the d shells' natural orbitals, out of 1 for each spin, with U = 2.5 eV on Fe: Fe, majority 1.00 × 3, 0.99 × 2 and minority 0.28, 0.27, 0.10, 0.09 × 2.", "The band gap is indirect, from the zone-boundary point k = (0, 0.5, 0.5) to the zone-boundary point k = (0, 0, 0.5). The least direct gap lies at the zone-boundary point k = (0, 0.5, 0.5). Here k is in the reciprocal axes of the conventional cell."]}, "run_times": {"relaxation_and_ground_state": ["Our DFT code, r²SCAN+U single point, 4 runs (20 atoms): from 48 s (144 k-points, light settings) to 6.8 min (54 k-points, spin-polarised) on 4 vCPUs, summing to 13 min.", "Our DFT code, r²SCAN+U single point, 46 runs (spin-polarised): from 60 s to 29 min (both of those: 20 atoms, 144 k-points, light settings) on 16 vCPUs, summing to 5.9 h.", "Our DFT code, r²SCAN+U search for the lowest filling of the orbitals, 2 runs (20 atoms, 18 k-points, spin-polarised, light settings): 5.7 to 8.3 min each on 4 vCPUs (Intel Xeon).", "Our DFT code, r²SCAN+U relaxation, 7 runs (20 atoms, spin-polarised): from 85 s (200 k-points, 2 steps) to 16 min (90 k-points, 11 steps) on 16 vCPUs (AMD EPYC), summing to 53 min.", "Our DFT code, r²SCAN+U relaxation (20 atoms, 90 k-points, spin-polarised, 6 steps): 9.3 min on 32 vCPUs (AMD EPYC).", "Our DFT code, r²SCAN+U single point, with its SCF unconverged, 2 runs (spin-polarised): 6.5 min (20 atoms, 200 k-points) and 6.7 min (40 atoms, 105 k-points, light settings) on 16 vCPUs (AMD EPYC).", "Our DFT code, r²SCAN+U relaxation, with its SCF unconverged (20 atoms, 90 k-points, spin-polarised): 3.5 min on 16 vCPUs (AMD EPYC).", "Our DFT code, r²SCAN+U single point with band energies, 4 runs (20 atoms, spin-polarised): from 5.3 min (72 k-points, bands at 16 k-points) to 28 min (200 k-points, bands at 20 k-points) on 16 vCPUs (AMD EPYC), summing to 87 min.", "Our DFT code, r²SCAN+U+SOC single point with band energies (20 atoms, 72 k-points, bands at 16 k-points): 66 min on 16 vCPUs (AMD EPYC).", "Together these used 160 vCPU-hours."]}}